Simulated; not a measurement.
{"formula": "SnGe", "space_group": "F-43m", "property": "a calculation that gave no result", "of": {"calculation": "the Boltzmann equation for a metal", "settings": {"spin-orbit": false, "functional": "r2SCAN"}}, "method": {"name": "An attempt at harmonic phonons and their coupling to the electrons by linear response in r²SCAN, without spin–orbit coupling, and then at the Boltzmann equation", "program": "dft"}, "notes": ["The remaining notes are on the crystal's structure and ground state.", "r²SCAN puts grey tin, the reference for Sn, about 0.1 eV per atom too far below white tin, the metal (against the real difference in Mehl et al., arXiv:2010.07168). So a metal's formation energy can be about 0.1 eV too high for each Sn atom, as our fit to measured intermetallics also finds, with a wide scatter. That changes its energy above the hull only where elemental Sn is a competing phase."], "caution": "The crystal's structure or ground state is in some doubt; see the notes after the results.", "structure": {"cell": {"a": 6.129}, "sites": [["Sn", "4a", 0, 0, 0], ["Ge", "4c", 0.25, 0.25, 0.25]], "relaxed_in": "r²SCAN", "starting_structure": "a calculated one from the Alexandria database"}, "ground_state": {"method": "r²SCAN", "program": "dft", "energy_above_hull_meV_per_atom": 30, "magnetic_order": "none"}, "notes_on_the_results": {"notes": ["No value is given. The calculation couldn't be completed. There were 2 runs, in which the phonons' mesh, the k-points and the Fermi surface's mesh stood for supercells of the following widths. At 13, 39 and 95 Å, the run couldn't be completed. At 17, 35 and 113 Å, the same happened.", "The remaining notes are on the crystal's structure and ground state.", "Only estimates put some other structures of this formula higher, so one may still be lower. They rest partly on a stored DFT result in the DFT code's r²SCAN+rVV10, shifted by a fit to the scale of the DFT code's r²SCAN, and partly on a structure that a learned potential relaxed, and DFT didn't.", "The ground state's bands, in r²SCAN, touch or overlap only slightly, and that functional can close a real gap."]}, "run_times": {"this_calculation": ["r²SCAN single point (2 atoms, 6×6×6 k-mesh): 3 s on 4 vCPUs (Intel Xeon 6975P-C).", "r²SCAN relaxation, 2 runs (2 atoms, 2 steps): 5 s (12×12×12 k-mesh) and 7 s (15×15×15 k-mesh) on 4 vCPUs (Intel Xeon 6975P-C).", "r²SCAN DFPT electron–phonon coupling with its ground state, Boltzmann resistivity and Eliashberg equations, stopped by an error, 2 runs (2 atoms): 3.6 min (9×9×9 k-mesh, 3×3×3 q-mesh) and 6.5 min (8×8×8 k-mesh, 4×4×4 q-mesh) on 16 vCPUs.", "Together these used 2.7 vCPU-hours."]}}